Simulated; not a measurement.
{"formula": "BiAlO3", "space_group": "R3m", "property": "piezoelectric response", "method": {"name": "r²SCAN, from the Berry phases and stresses of strained cells, the Born charges and the vibrations at Γ, at 0 K", "program": "dft", "known_error": "In our tests of r²SCAN on three crystals like wurtzite, d₃₃ was 2 to 20% from the measured one, and a soft crystal's coefficients, or those whose electrons' and atoms' parts largely cancel, can be much further off."}, "notes": ["The coefficients are the independent ones of one domain, in Voigt's notation, with x along a and y in the plane of a and b. e is for a held strain, and d for a free crystal. Both change sign in the inverted crystal.", "The values leave out spin–orbit coupling.", "The remaining notes are on the crystal's structure and ground state.", "A measured crystal that otherwise matches it is reported with a distortion to a lower symmetry, which the calculated one lacks.", "The measured crystal that matches it was made under high pressure, and may be only metastable at normal pressure.", "With spin–orbit coupling a gap in r²SCAN is usually too narrow, so it needn't be nearer the real one than the gap without."], "caution": "The crystal's structure or ground state is in some doubt; see the notes after the results.", "structure": {"cell": {"a": 5.375, "c": 6.728}, "sites": [["Bi", "3a", 0, 0, 0], ["Al", "3a", 0, 0, 0.4416], ["O", "9b", 0.161, 0.839, 0.2483]], "relaxed_in": "r²SCAN", "starting_structure": "a calculated one from the Open Quantum Materials Database"}, "values": {"largest_longitudinal_e_C_per_m2": 5.2, "largest_longitudinal_d_pC_per_N": 90.6, "largest_shear_d_pC_per_N": 187, "size_of_hydrostatic_d_pC_per_N": 18.5, "largest_longitudinal_g_mV_m_per_N": 112, "largest_thickness_coupling_k2_percent": 36.2, "largest_shear_thickness_coupling_k2_percent": 59.4, "largest_clamped_film_e31f_C_per_m2": 7.38, "largest_harvesting_figure_GPa": 80.1, "e_C_per_m2": {"e15": 4.39, "e22": -0.72, "e31": 2.32, "e33": 2.55}, "d_pC_per_N": {"d15": 174, "d22": -34.5, "d31": 5.2, "d33": 8.1}, "elastic_constants_GPa": {"C11": 306, "C12": 89.8, "C13": 31.9, "C33": 275, "C44": 40.6, "C14": -38.7}}, "ground_state": {"method": "r²SCAN", "program": "dft", "energy_above_hull_meV_per_atom": 57, "magnetic_order": "none"}, "notes_on_the_results": {"notes": ["The longitudinal e is largest in size along (x, y, z) = (0.00, −0.78, 0.63), at +5.20 C/m². Of that, −0.06 comes from the electrons with the atoms held, and +5.26 from the atoms' shifts, to which the vibration at 127 cm⁻¹ (61% O, 25% Bi and 14% Al, by kinetic energy) gives +2.79.", "A plate's most nearly longitudinal thickness vibration has a coupling k² of up to 36.2%, with the plate's normal along (x, y, z) = (0.00, −0.73, 0.68). Along it, the static permittivity with the cell held is 32.4, and the stiffness against stretching is 162 GPa. A shear thickness vibration's k² is up to 59.4%, with the normal along a. Its motion is along (x, y, z) = (0.00, 0.58, 0.81), with an e of 3.99 C/m² in size and a stiffness at zero field of 26.8 GPa. The static permittivity along that normal is 45.9.", "In a film that its substrate holds in the plane, the transverse coefficient e₃₁,f, which is the charge on its faces for a stretch in the plane, is up to 7.38 C/m² in size, with the film's normal along (x, y, z) = (0.95, 0.00, 0.32). With that normal, e₃₁,f is −7.37 C/m² for a stretch along (x, y, z) = (−0.32, 0.05, 0.95), against −0.85 for one across that. Of the −7.37, +0.04 comes from the electrons with the atoms held, and −7.41 from the atoms' shifts, to which the vibration at 127 cm⁻¹ (61% O, 25% Bi and 14% Al, by kinetic energy) gives −6.19. The harvesting figure e₃₁,f²/ε is up to 80.1 GPa, with the normal along (x, y, z) = (0.89, 0.00, 0.45), where e₃₁,f is 6.92 C/m² in size and the film's relative permittivity is 67.7.", "In size, the largest longitudinal d is 90.6 pC/N, along (x, y, z) = (0.00, −0.86, 0.51). The largest voltage coefficient g of a plate with electrodes on its faces, which is d over the free crystal's permittivity, both along its normal, is 112 mV m/N, along (x, y, z) = (0.00, −0.63, 0.77). The largest shear coefficient of any cut is 187 pC/N in size, with the field along a, and the shear in a plane that contains the field. The hydrostatic coefficient, which is the polarisation that an equal pressure on all sides gives, is 18.5 pC/N in size. For a field along the polar axis, in whichever sense gives the larger result, the least of the three principal strain coefficients is 5.1 pC/N, so the crystal swells in every direction.", "The remaining notes are on the crystal's structure and ground state.", "The crystal's relaxation began in space group Cm with 5 atoms in the primitive cell, and ended within 0.03 Å of the higher symmetry of space group R3m.", "Another structure of this formula, one built by analogy with a form of BiGaO₃, in space group Pcca, lies 10 meV per atom below the crystal.", "Without spin–orbit coupling, a wide gap in r²SCAN of an oxide of Bi is typically within about 10% of the measured edge of absorption."]}, "run_times": {"this_property": ["r²SCAN DFPT Γ-point phonons, permittivity and Born charges with their ground state (5 atoms, 144 k-points, further k-points of its own for the field's response): 16 s on 16 vCPUs (AMD EPYC).", "r²SCAN single point with Berry-phase polarisation, 9 runs (5 atoms, 7×7×7 k-mesh): 9 to 17 s each on 4 vCPUs (AMD EPYC), summing to 1.9 min.", "Together these used 12 vCPU-minutes."]}}